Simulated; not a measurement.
{"formula": "CsSr2UO5", "space_group": "Immm", "property": "electric field gradients and quadrupole couplings", "method": {"name": "r²SCAN+U (U = 1 eV on uranium)", "program": "dft", "known_error": "In our tests on 74 crystals, none a known magnet or with a U, 83 quadrupole couplings lay typically 10% from the measured ones, but small ones can be far off, and in four salts with nearly degenerate d orbitals Fe's Mössbauer splittings were mostly 1.6 to 3 times too large."}, "notes": ["The gradients are for atoms at rest. Vzz is the tensor's principal value of largest size. A coupling is the size of eQVzz/h, for the isotope's tabulated quadrupole moment Q (Stone, IAEA, INDC(NDS)-0833, 2021). A site's number counts its element's sites in the structure's order.", "Spin–orbit coupling is left out, which can move the gradients at and beside U. In our tests it moved some heavy elements' by next to nothing, and Bi's in Bi₂Se₃ by over half.", "The gradients are those of the magnetic state, whose order, uneven filling of the orbitals or slight distortion can give a site a gradient or an asymmetry that the structure's symmetry forbids. Where it makes a site's atoms differ, the largest is given. An NQR line leaves out the hyperfine field of that order, which would split it.", "The remaining notes are on the crystal's structure and ground state.", "The ground state's moments on uranium are the spins alone, without the orbital moments that spin–orbit coupling brings. The real moments on uranium, and their order, may be quite different, or they may vanish.", "In our tests on UO₂, CeO₂ and CeF₃, the gap in r²SCAN+U was about 1 to 3 eV too narrow (against the measured gaps in Chen and Kaltsoyannis, J. Phys. Chem. C 126, 11426, 2022; Lukens et al., Chemical Science, 2023; and Itoh et al., Journal of Luminescence, 2009).", "With spin–orbit coupling a gap in r²SCAN+U is usually too narrow, so it needn't be nearer the real one than the gap without.", "r²SCAN+U can choose the wrong magnetic order, or give one to a crystal that really has none."], "caution": "The crystal's structure or ground state is in some doubt; see the notes after the results.", "values": {"sites": {"Cs": {"Vzz_1e21_V_per_m2": 15.2, "asymmetry": 0.2, "isotope": "133Cs", "quadrupole_coupling_size_MHz": 1.26, "highest_NQR_line_MHz": 0.269}, "Sr": {"Vzz_1e21_V_per_m2": 6.34, "asymmetry": 0.01, "isotope": "87Sr", "quadrupole_coupling_size_MHz": 46.7, "highest_NQR_line_MHz": 7.79}, "U": {"Vzz_1e21_V_per_m2": null}, "O1": {"Vzz_1e21_V_per_m2": -0.33, "asymmetry": 0.19, "Vzz_axis": "along b", "isotope": "17O", "quadrupole_coupling_size_MHz": 0.205, "highest_NQR_line_MHz": 0.061}, "O2": {"Vzz_1e21_V_per_m2": 1.57, "asymmetry": 0.44, "Vzz_axis": "along a", "isotope": "17O", "quadrupole_coupling_size_MHz": 0.974, "highest_NQR_line_MHz": 0.282}}}, "structure": {"cell": {"a": 4.397, "b": 6.485, "c": 11.672}, "sites": [["Cs", "2a", 0, 0, 0], ["Sr", "4j", 0.5, 0, 0.2755], ["U", "2c", 0.5, 0.5, 0], ["O", "2d", 0.5, 0, 0.5], ["O", "8l", 0, 0.2163, 0.3616]], "relaxed_in": "r²SCAN+U (U = 1 eV on uranium)", "starting_structure": "a calculated one from the Alexandria database"}, "ground_state": {"method": "r²SCAN+U", "program": "dft", "energy_above_hull_meV_per_atom": 0, "magnetic_order": "antiferromagnetic"}, "notes_on_the_results": {"notes": ["In 10²¹ V/m², Vzz comes out as −30.9 (asymmetry 0.65) at U. That isn't given as a value, since the f shell may be partly filled, and this calculation can't be relied on for which of its orbitals are filled.", "By Löwdin's projections, O1's p orbital along the axis of Vzz holds 1.64 electrons, and the two across it 1.60 each on average; O2's p orbital along the axis of Vzz holds 1.62 electrons, and the two across it 1.63 each on average. These counts move charge from anions to cations, so they compare only between sites with like neighbours, and to about 0.03 electron. In our tests an imbalance of under 0.2 electron followed the gradient poorly.", "The remaining notes are on the crystal's structure and ground state.", "The electrons with a U may settle in several states, and this is the lowest that a search found in this cell."]}, "run_times": {"this_property": ["r²SCAN+U single point with electric field gradients (18 atoms, 144 k-points, spin-polarised): 27 s on 16 vCPUs (Intel Xeon).", "r²SCAN+U single point (18 atoms, 144 k-points, spin-polarised): 29 s on 16 vCPUs (Intel Xeon).", "Together these used 15 vCPU-minutes."]}}